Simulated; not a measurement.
{"series": "Core levels after adsorption of MeSH on bare silicides and aluminides", "what_changes": "the compound", "about": "These values are gathered from the members' own records, and the series may have further members that aren't given here. A pair of members is compared in the methods that have both. The methods disagree on it if two put it in opposite orders, each by more than any stated margin, and it's otherwise too close to tell if one is within that margin. Signs are counted likewise. A percentage is null where the mean size is within the margin. Agreement between methods doesn't show that they're right.", "quantities": [{"quantity": "S 2p3/2 binding energy from the Fermi level, in eV", "methods_and_checks": ["Plane-wave PAW DFT in VASP 6.6.1, as the difference of total energies with and without a core hole, corrected on a surface for the hole's periodic images. Each functional takes the same structure, which r²SCAN+rVV10 in our DFT code relaxed, mostly from a learned potential's proposal. Each element's binding energies are tied to one measured line, so the functionals' agreement on their size shows little, and it's their changes between members that test them. The runs have a frozen core, and on our test molecules r²SCAN's 2p shifts of Al, Si, P and S were on average 6 to 7% larger than all-electron PySCF's, by up to 0.6 eV, and some metals' were off by as large a share or more. A small shift whose initial- and final-state parts nearly cancel can be off by a larger one. A member with unlike atoms of an element gives the sort that its note names. Unless the quantity names an element, that atom can be of another element from one member to the next, as the one that binds comes first. Outside metals each face has its own zero, its vacuum level, so a change of binding energy between faces includes that of their potentials, and spectra wouldn't show it as it stands. Members can differ in their site and coverage, and their own records have the known errors."], "members": [{"member": "bare C54-TiSi₂(001)", "note": "2p3/2 of S in MeSH, bonded to H and C, and to Ti of the surface; its sort is unchecked against measurements", "r²SCAN": 164.07, "RPBE": 163.98, "PBEsol": 163.99}, {"member": "bare CoSi₂(111), ending in a Si–Co–Si trilayer", "note": "2p3/2 of S in MeSH, bonded to H and C, and to Co of the surface; its sort is unchecked against measurements", "r²SCAN": 163.68, "RPBE": 163.68, "PBEsol": 163.69}, {"member": "bare NiSi(010), in the setting Pnma, whose b is the shortest axis", "note": "2p3/2 of S in MeSH, bonded to H and C, and to Ni of the surface; its sort is unchecked against measurements", "r²SCAN": 163.89, "RPBE": 163.86, "PBEsol": 163.86}, {"member": "bare NiAl(110)", "note": "2p3/2 of S in MeSH, bonded to H and C, and to Ni of the surface; its sort is unchecked against measurements", "r²SCAN": 163.79, "RPBE": 163.76, "PBEsol": 163.76}, {"member": "bare RuAl(110)", "note": "2p3/2 of S in MeSH, bonded to H and C, and to 2 Ru of the surface; its sort is unchecked against measurements", "r²SCAN": 164.23, "RPBE": 164.19, "PBEsol": 164.2}], "agreement": {"margin": 0.1, "all methods": {"on_each_member's_sign": {"agree": 5, "disagree": 0}, "on_each_pair's_order": {"agree": 8, "disagree": 0, "too_close_to_tell": 2}}, "RPBE against r²SCAN": {"on_each_member's_sign": {"agree": 5, "disagree": 0}, "on_each_pair's_order": {"agree": 8, "disagree": 0, "too_close_to_tell": 2}, "mean_difference": -0.038, "mean_absolute_difference_as_percent_of_the_mean_size": 0.0, "mean_absolute_difference_in_changes_between_members_as_percent_of_their_mean_size": 13.8}, "PBEsol against r²SCAN": {"on_each_member's_sign": {"agree": 5, "disagree": 0}, "on_each_pair's_order": {"agree": 8, "disagree": 0, "too_close_to_tell": 2}, "mean_difference": -0.032, "mean_absolute_difference_as_percent_of_the_mean_size": 0.0, "mean_absolute_difference_in_changes_between_members_as_percent_of_their_mean_size": 13.0}}}, {"quantity": "shift from free MeSH's S bonded to H and C, in eV", "methods_and_checks": ["Plane-wave PAW DFT in VASP 6.6.1, as the difference of total energies with and without a core hole, corrected on a surface for the hole's periodic images. Each functional takes the same structure, which r²SCAN+rVV10 in our DFT code relaxed, mostly from a learned potential's proposal. Each element's binding energies are tied to one measured line, so the functionals' agreement on their size shows little, and it's their changes between members that test them. The runs have a frozen core, and on our test molecules r²SCAN's 2p shifts of Al, Si, P and S were on average 6 to 7% larger than all-electron PySCF's, by up to 0.6 eV, and some metals' were off by as large a share or more. A small shift whose initial- and final-state parts nearly cancel can be off by a larger one. A member with unlike atoms of an element gives the sort that its note names. Unless the quantity names an element, that atom can be of another element from one member to the next, as the one that binds comes first. Outside metals each face has its own zero, its vacuum level, so a change of binding energy between faces includes that of their potentials, and spectra wouldn't show it as it stands. Members can differ in their site and coverage, and their own records have the known errors."], "members": [{"member": "bare C54-TiSi₂(001)", "note": "2p3/2 of S in MeSH, bonded to H and C, and to Ti of the surface; counted from free MeSH's S bonded to H and C; its sort is unchecked against measurements", "r²SCAN": -1.63, "RPBE": -1.81, "PBEsol": -1.67}, {"member": "bare CoSi₂(111), ending in a Si–Co–Si trilayer", "note": "2p3/2 of S in MeSH, bonded to H and C, and to Co of the surface; counted from free MeSH's S bonded to H and C; its sort is unchecked against measurements", "r²SCAN": -0.49, "RPBE": -0.71, "PBEsol": -0.62}, {"member": "bare NiSi(010), in the setting Pnma, whose b is the shortest axis", "note": "2p3/2 of S in MeSH, bonded to H and C, and to Ni of the surface; counted from free MeSH's S bonded to H and C; its sort is unchecked against measurements", "r²SCAN": -0.85, "RPBE": -1.05, "PBEsol": -0.92}, {"member": "bare NiAl(110)", "note": "2p3/2 of S in MeSH, bonded to H and C, and to Ni of the surface; counted from free MeSH's S bonded to H and C; its sort is unchecked against measurements", "r²SCAN": -0.84, "RPBE": -1.07, "PBEsol": -0.94}, {"member": "bare RuAl(110)", "note": "2p3/2 of S in MeSH, bonded to H and C, and to 2 Ru of the surface; counted from free MeSH's S bonded to H and C; its sort is unchecked against measurements", "r²SCAN": -0.48, "RPBE": -0.68, "PBEsol": -0.51}], "agreement": {"margin": 0.1, "all methods": {"on_each_member's_sign": {"agree": 5, "disagree": 0}, "on_each_pair's_order": {"agree": 8, "disagree": 0, "too_close_to_tell": 2}}, "RPBE against r²SCAN": {"on_each_member's_sign": {"agree": 5, "disagree": 0}, "on_each_pair's_order": {"agree": 8, "disagree": 0, "too_close_to_tell": 2}, "mean_difference": -0.206, "mean_absolute_difference_as_percent_of_the_mean_size": 24.0, "mean_absolute_difference_in_changes_between_members_as_percent_of_their_mean_size": 4.5}, "PBEsol against r²SCAN": {"on_each_member's_sign": {"agree": 5, "disagree": 0}, "on_each_pair's_order": {"agree": 8, "disagree": 0, "too_close_to_tell": 2}, "mean_difference": -0.074, "mean_absolute_difference_as_percent_of_the_mean_size": 8.6, "mean_absolute_difference_in_changes_between_members_as_percent_of_their_mean_size": 9.8}}}, {"quantity": "C 1s binding energy from the Fermi level, in eV", "methods_and_checks": ["Plane-wave PAW DFT in VASP 6.6.1, as the difference of total energies with and without a core hole, corrected on a surface for the hole's periodic images. Each functional takes the same structure, which r²SCAN+rVV10 in our DFT code relaxed, mostly from a learned potential's proposal. Each element's binding energies are tied to one measured line, so the functionals' agreement on their size shows little, and it's their changes between members that test them. The runs have a frozen core, and on our test molecules r²SCAN's 2p shifts of Al, Si, P and S were on average 6 to 7% larger than all-electron PySCF's, by up to 0.6 eV, and some metals' were off by as large a share or more. A small shift whose initial- and final-state parts nearly cancel can be off by a larger one. A member with unlike atoms of an element gives the sort that its note names. Unless the quantity names an element, that atom can be of another element from one member to the next, as the one that binds comes first. Outside metals each face has its own zero, its vacuum level, so a change of binding energy between faces includes that of their potentials, and spectra wouldn't show it as it stands. Members can differ in their site and coverage, and their own records have the known errors."], "members": [{"member": "bare C54-TiSi₂(001)", "note": "1s of C in MeSH, bonded to 3 H and S; its sort is unchecked against measurements", "r²SCAN": 285.69, "RPBE": 285.6, "PBEsol": 285.58}, {"member": "bare CoSi₂(111), ending in a Si–Co–Si trilayer", "note": "1s of C in MeSH, bonded to 3 H and S; its sort is unchecked against measurements", "r²SCAN": 284.77, "RPBE": 284.78, "PBEsol": 284.78}, {"member": "bare NiSi(010), in the setting Pnma, whose b is the shortest axis", "note": "1s of C in MeSH, bonded to 3 H and S; its sort is unchecked against measurements", "r²SCAN": 285.47, "RPBE": 285.42, "PBEsol": 285.39}, {"member": "bare NiAl(110)", "note": "1s of C in MeSH, bonded to 3 H and S; its sort is unchecked against measurements", "r²SCAN": 285.27, "RPBE": 285.23, "PBEsol": 285.22}, {"member": "bare RuAl(110)", "note": "1s of C in MeSH, bonded to 3 H and S; its sort is unchecked against measurements", "r²SCAN": 285.01, "RPBE": 284.99, "PBEsol": 284.98}], "agreement": {"margin": 0.1, "all methods": {"on_each_member's_sign": {"agree": 5, "disagree": 0}, "on_each_pair's_order": {"agree": 10, "disagree": 0}}, "RPBE against r²SCAN": {"on_each_member's_sign": {"agree": 5, "disagree": 0}, "on_each_pair's_order": {"agree": 10, "disagree": 0}, "mean_difference": -0.038, "mean_absolute_difference_as_percent_of_the_mean_size": 0.0, "mean_absolute_difference_in_changes_between_members_as_percent_of_their_mean_size": 10.0}, "PBEsol against r²SCAN": {"on_each_member's_sign": {"agree": 5, "disagree": 0}, "on_each_pair's_order": {"agree": 10, "disagree": 0}, "mean_difference": -0.052, "mean_absolute_difference_as_percent_of_the_mean_size": 0.0, "mean_absolute_difference_in_changes_between_members_as_percent_of_their_mean_size": 12.6}}}, {"quantity": "shift from free MeSH's C bonded to 3 H and S, in eV", "methods_and_checks": ["Plane-wave PAW DFT in VASP 6.6.1, as the difference of total energies with and without a core hole, corrected on a surface for the hole's periodic images. Each functional takes the same structure, which r²SCAN+rVV10 in our DFT code relaxed, mostly from a learned potential's proposal. Each element's binding energies are tied to one measured line, so the functionals' agreement on their size shows little, and it's their changes between members that test them. The runs have a frozen core, and on our test molecules r²SCAN's 2p shifts of Al, Si, P and S were on average 6 to 7% larger than all-electron PySCF's, by up to 0.6 eV, and some metals' were off by as large a share or more. A small shift whose initial- and final-state parts nearly cancel can be off by a larger one. A member with unlike atoms of an element gives the sort that its note names. Unless the quantity names an element, that atom can be of another element from one member to the next, as the one that binds comes first. Outside metals each face has its own zero, its vacuum level, so a change of binding energy between faces includes that of their potentials, and spectra wouldn't show it as it stands. Members can differ in their site and coverage, and their own records have the known errors."], "members": [{"member": "bare C54-TiSi₂(001)", "note": "1s of C in MeSH, bonded to 3 H and S; counted from free MeSH's C bonded to 3 H and S; its sort is unchecked against measurements", "r²SCAN": -2.15, "RPBE": -2.28, "PBEsol": -2.18}, {"member": "bare CoSi₂(111), ending in a Si–Co–Si trilayer", "note": "1s of C in MeSH, bonded to 3 H and S; counted from free MeSH's C bonded to 3 H and S; its sort is unchecked against measurements", "r²SCAN": -1.54, "RPBE": -1.7, "PBEsol": -1.63}, {"member": "bare NiSi(010), in the setting Pnma, whose b is the shortest axis", "note": "1s of C in MeSH, bonded to 3 H and S; counted from free MeSH's C bonded to 3 H and S; its sort is unchecked against measurements", "r²SCAN": -1.42, "RPBE": -1.58, "PBEsol": -1.49}, {"member": "bare NiAl(110)", "note": "1s of C in MeSH, bonded to 3 H and S; counted from free MeSH's C bonded to 3 H and S; its sort is unchecked against measurements", "r²SCAN": -1.51, "RPBE": -1.69, "PBEsol": -1.58}, {"member": "bare RuAl(110)", "note": "1s of C in MeSH, bonded to 3 H and S; counted from free MeSH's C bonded to 3 H and S; its sort is unchecked against measurements", "r²SCAN": -1.84, "RPBE": -1.97, "PBEsol": -1.83}], "agreement": {"margin": 0.1, "all methods": {"on_each_member's_sign": {"agree": 5, "disagree": 0}, "on_each_pair's_order": {"agree": 8, "disagree": 0, "too_close_to_tell": 2}}, "RPBE against r²SCAN": {"on_each_member's_sign": {"agree": 5, "disagree": 0}, "on_each_pair's_order": {"agree": 8, "disagree": 0, "too_close_to_tell": 2}, "mean_difference": -0.152, "mean_absolute_difference_as_percent_of_the_mean_size": 9.0, "mean_absolute_difference_in_changes_between_members_as_percent_of_their_mean_size": 7.3}, "PBEsol against r²SCAN": {"on_each_member's_sign": {"agree": 5, "disagree": 0}, "on_each_pair's_order": {"agree": 8, "disagree": 0, "too_close_to_tell": 2}, "mean_difference": -0.05, "mean_absolute_difference_as_percent_of_the_mean_size": 3.2, "mean_absolute_difference_in_changes_between_members_as_percent_of_their_mean_size": 13.4}}}, {"quantity": "shift from the substrate's own line, of a surface atom that the species has changed, in eV", "methods_and_checks": ["Plane-wave PAW DFT in VASP 6.6.1, as the difference of total energies with and without a core hole, corrected on a surface for the hole's periodic images. Each functional takes the same structure, which r²SCAN+rVV10 in our DFT code relaxed, mostly from a learned potential's proposal. Each element's binding energies are tied to one measured line, so the functionals' agreement on their size shows little, and it's their changes between members that test them. The runs have a frozen core, and on our test molecules r²SCAN's 2p shifts of Al, Si, P and S were on average 6 to 7% larger than all-electron PySCF's, by up to 0.6 eV, and some metals' were off by as large a share or more. A small shift whose initial- and final-state parts nearly cancel can be off by a larger one. A member with unlike atoms of an element gives the sort that its note names. Unless the quantity names an element, that atom can be of another element from one member to the next, as the one that binds comes first. Outside metals each face has its own zero, its vacuum level, so a change of binding energy between faces includes that of their potentials, and spectra wouldn't show it as it stands. Members can differ in their site and coverage, and their own records have the known errors."], "members": [{"member": "bare C54-TiSi₂(001)", "note": "2p3/2 of surface Ti bonded to 8 Si, and to S of the species; its sort is unchecked against measurements", "r²SCAN": 0.51, "RPBE": 0.47, "PBEsol": 0.47}, {"member": "bare CoSi₂(111), ending in a Si–Co–Si trilayer", "note": "2p3/2 of surface Co bonded to 7 Si, and to S of the species; its sort is unchecked against measurements", "r²SCAN": -0.14, "RPBE": -0.15, "PBEsol": -0.13}, {"member": "bare NiSi(010), in the setting Pnma, whose b is the shortest axis", "note": "2p3/2 of surface Ni bonded to 4 Si, and to S of the species; its sort is unchecked against measurements", "r²SCAN": -0.67, "RPBE": -0.64, "PBEsol": -0.63}, {"member": "bare NiAl(110)", "note": "2p3/2 of surface Ni bonded to 6 Al and 4 Ni, and to S of the species; its sort is unchecked against measurements", "r²SCAN": -0.06, "RPBE": -0.08, "PBEsol": -0.08}, {"member": "bare RuAl(110)", "note": "3d5/2 of surface Ru bonded to 6 Al and 4 Ru, and to S of the species; its sort is unchecked against measurements", "r²SCAN": 0.23, "RPBE": 0.2, "PBEsol": 0.2}], "agreement": {"margin": 0.1, "all methods": {"on_each_member's_sign": {"agree": 4, "disagree": 0, "too_close_to_tell": 1}, "on_each_pair's_order": {"agree": 9, "disagree": 0, "too_close_to_tell": 1}}, "RPBE against r²SCAN": {"on_each_member's_sign": {"agree": 4, "disagree": 0, "too_close_to_tell": 1}, "on_each_pair's_order": {"agree": 9, "disagree": 0, "too_close_to_tell": 1}, "mean_difference": -0.014, "mean_absolute_difference_as_percent_of_the_mean_size": 8.1, "mean_absolute_difference_in_changes_between_members_as_percent_of_their_mean_size": 5.9}, "PBEsol against r²SCAN": {"on_each_member's_sign": {"agree": 4, "disagree": 0, "too_close_to_tell": 1}, "on_each_pair's_order": {"agree": 9, "disagree": 0, "too_close_to_tell": 1}, "mean_difference": -0.008, "mean_absolute_difference_as_percent_of_the_mean_size": 8.7, "mean_absolute_difference_in_changes_between_members_as_percent_of_their_mean_size": 7.3}}}]}